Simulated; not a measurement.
{"material": "amorphous Al₀.₇Ti₀.₃O₁.₄₁N₀.₁₆ on 4H-SiC", "family": "amorphous insulators on GaN and silicon carbide", "design": {"channel": "4H-SiC", "host": "Al", "guest": "Ti", "share": 0.3, "nitrogen": 0.1}, "what": "one cell of amorphous Al₀.₇Ti₀.₃O₁.₄₁N₀.₁₆", "formula": "Al33Ti14N7O67", "method": "Quenched from the melt with the learned potential PET-MAD, which also gave the vibrations, and relaxed with its cell in r²SCAN (our DFT code). The gap with vibrations is from one snapshot, so its difference from the gap at rest is noisy. A gap is at Γ. It passes over one filled level for every 20 anions, and up to as many empty ones that are spread over fewer than ten atoms. The optical permittivity is from r²SCAN in VASP.", "check_against_measurements": {"summary": "Barriers for holes were compared with 18 photoemission values from three groups, mostly of simple oxides on GaN. A change of insulator within one group's values was 0.63 eV off, against 1.03 eV for predicting no change, but among the metal oxides alone it was hardly better than predicting no change. Barriers for electrons failed the same check (1.6 eV off, no better than no change), and oxynitrides, the interface's own dipole and the other properties are unchecked.", "properties": {"barrier for holes": {"bar": "missed, with an error in a change of 0.63 eV, where 0.5 was allowed and predicting no change gives 1.03", "least_change_taken_as_resolved": "0.65 eV"}}, "failed": {"barrier for electrons": "an error in a change of 1.63 eV, against a bar of 0.50 and 1.60 for predicting no change"}}, "known_limit": "Against 12 measured cases on GaN and SiC, ten of this method's conduction edges were within about 0.8 eV, as often high as low. MgO's was about 3 eV too low, and that of an oxide of Al and Ti 1.5 eV too high. So a change in the barrier for electrons between insulators was no better than predicting none.", "caveats": ["By our own rule, a cell is partly crystallised if its cations' strongest Bragg peak is over half a perfect crystal's. Glassy ones have 0.15 to 0.4 of it, and some lie between.", "The hybrid's gaps of these glasses can miss those of real films by about 2 eV either way. Silica's is 9.9 eV against a measured 8.9 (Afanas'ev and Stesmans, 2000), and MgO's barriers on GaN are 2.3 eV for holes and 0.1 for electrons, against a measured 1.2 and 2.8 (Supardan and colleagues, 2019)."], "quench_ps": 14.7, "partly_crystallised": false, "density_g_cm3": 3.065, "optical_permittivity_zz": 3.412, "gap_ev": {"r2scan": 2.813, "hse06": 3.986, "dielectric_dependent_pbe0": 5.162, "dielectric_dependent_pbe0_with_vibrations": 4.695}, "cations": {"Al": {"anions_around": 4.424, "median_bond_angstrom": 1.805}, "Ti": {"anions_around": 5.286, "median_bond_angstrom": 1.945}}, "largest_force_left_ev_angstrom": 0.038, "structure_from_learned_potential": {"lattice_angstrom": [[11.449, 0.0, 0.0], [0.0, 11.449, 0.0], [0.0, 0.0, 11.449]], "sites_fractional": [["O", 0.0915, 0.7896, 0.3325], ["Al", 0.4717, 0.1228, 0.1079], ["Ti", 0.2985, 0.7309, 0.5953], ["Al", 0.0408, 0.7501, 0.9433], ["Ti", 0.9999, 0.1978, 0.954], ["O", 0.4864, 0.0338, 0.8807], ["O", 0.9802, 0.1042, 0.8048], ["O", 0.1339, 0.2114, 0.6543], ["O", 0.4525, 0.2643, 0.4591], ["Al", 0.4124, 0.4003, 0.3819], ["O", 0.9764, 0.7707, 0.5908], ["Al", 0.7686, 0.4216, 0.3127], ["O", 0.7585, 0.0683, 0.4693], ["N", 0.7704, 0.4087, 0.4726], ["Ti", 0.5983, 0.8592, 0.1783], ["Al", 0.6464, 0.5028, 0.0008], ["O", 0.8934, 0.7344, 0.9931], ["Al", 0.0822, 0.8826, 0.2028], ["O", 0.7294, 0.1046, 0.7968], ["Al", 0.6151, 0.7462, 0.6627], ["O", 0.7253, 0.6953, 0.7881], ["O", 0.9464, 0.9484, 0.2175], ["O", 0.6897, 0.649, 0.0335], ["O", 0.5263, 0.7286, 0.2145], ["O", 0.4164, 0.3523, 0.9499], ["O", 0.5047, 0.4104, 0.6342], ["Ti", 0.3425, 0.9567, 0.2767], ["O", 0.9602, 0.9899, 0.6153], ["Ti", 0.572, 0.577, 0.258], ["N", 0.3069, 0.8053, 0.2417], ["O", 0.8043, 0.8924, 0.8335], ["O", 0.2816, 0.6472, 0.4479], ["Al", 0.8325, 0.3693, 0.9886], ["O", 0.9178, 0.416, 0.2714], ["O", 0.3263, 0.6391, 0.7657], ["O", 0.5248, 0.7814, 0.7997], ["O", 0.128, 0.8013, 0.0711], ["O", 0.5287, 0.5008, 0.1208], ["Al", 0.1777, 0.51, 0.4996], ["Ti", 0.4353, 0.6608, 0.8738], ["O", 0.1054, 0.6079, 0.9147], ["O", 0.5361, 0.49, 0.3981], ["Ti", 0.2062, 0.1648, 0.1904], ["Al", 0.3847, 0.3251, 0.5866], ["Al", 0.8979, 0.0774, 0.1437], ["O", 0.6529, 0.5983, 0.6225], ["Al", 0.9791, 0.5464, 0.3169], ["Al", 0.9945, 0.614, 0.5935], ["Ti", 0.4859, 0.3745, 0.8033], ["O", 0.3851, 0.8017, 0.9714], ["O", 0.4545, 0.9939, 0.4152], ["O", 0.0484, 0.1522, 0.122], ["O", 0.3261, 0.1712, 0.0915], ["Al", 0.6369, 0.4602, 0.5578], ["O", 0.168, 0.426, 0.8179], ["O", 0.3099, 0.1288, 0.3175], ["Al", 0.6916, 0.2068, 0.1659], ["Al", 0.7956, 0.9327, 0.2925], ["O", 0.3525, 0.4132, 0.2433], ["O", 0.9424, 0.6284, 0.4395], ["O", 0.2177, 0.4292, 0.0661], ["O", 0.1361, 0.3094, 0.2426], ["Al", 0.4995, 0.89, 0.9125], ["Al", 0.1052, 0.4513, 0.9624], ["O", 0.9333, 0.1915, 0.3329], ["Al", 0.201, 0.4501, 0.2217], ["Al", 0.9754, 0.7777, 0.4357], ["O", 0.1317, 0.5266, 0.3435], ["O", 0.6226, 0.8682, 0.0067], ["O", 0.9582, 0.6388, 0.1971], ["O", 0.6836, 0.8732, 0.5858], ["Ti", 0.8869, 0.3988, 0.586], ["O", 0.8578, 0.2725, 0.8726], ["Ti", 0.8135, 0.6707, 0.1441], ["O", 0.7493, 0.0523, 0.2045], ["Al", 0.2152, 0.6899, 0.3198], ["Al", 0.8194, 0.9487, 0.5486], ["N", 0.8743, 0.2343, 0.6111], ["Ti", 0.752, 0.7777, 0.9198], ["Ti", 0.2826, 0.7367, 0.0937], ["O", 0.8627, 0.8742, 0.4181], ["O", 0.3475, 0.2939, 0.7306], ["Al", 0.8562, 0.0304, 0.853], ["O", 0.9028, 0.0487, 0.9944], ["Al", 0.196, 0.2768, 0.7743], ["Al", 0.9799, 0.2926, 0.1928], ["O", 0.2333, 0.6099, 0.1851], ["Al", 0.5615, 0.8885, 0.476], ["N", 0.1528, 0.6077, 0.6273], ["Al", 0.6036, 0.1275, 0.885], ["O", 0.1459, 0.219, 0.9067], ["O", 0.847, 0.2272, 0.1205], ["O", 0.6383, 0.8922, 0.3384], ["O", 0.4625, 0.9722, 0.1625], ["Al", 0.457, 0.144, 0.3658], ["O", 0.7712, 0.4891, 0.901], ["O", 0.2988, 0.4124, 0.4924], ["Al", 0.9999, 0.1407, 0.6574], ["O", 0.7006, 0.3742, 0.0717], ["O", 0.4859, 0.7802, 0.5613], ["O", 0.6059, 0.154, 0.0363], ["O", 0.5312, 0.1835, 0.2378], ["Ti", 0.8154, 0.2111, 0.4295], ["O", 0.539, 0.5256, 0.8704], ["O", 0.5944, 0.2675, 0.815], ["O", 0.8973, 0.542, 0.6859], ["Al", 0.7697, 0.2531, 0.7465], ["O", 0.0318, 0.4434, 0.5294], ["O", 0.0599, 0.8292, 0.8186], ["Al", 0.0645, 0.8693, 0.6729], ["O", 0.7293, 0.398, 0.6916], ["O", 0.19, 0.9941, 0.2122], ["O", 0.7164, 0.2773, 0.305], ["Al", 0.757, 0.5452, 0.7543], ["O", 0.7632, 0.8147, 0.1874], ["Ti", 0.3801, 0.4466, 0.0666], ["Al", 0.1795, 0.5752, 0.7775], ["N", 0.2116, 0.852, 0.605], ["O", 0.3566, 0.5967, 0.0036], ["N", 0.7265, 0.5668, 0.2563], ["N", 0.9883, 0.3712, 0.0308]]}, "structure_after_r2scan": {"lattice_angstrom": [[11.169, 0.189, 0.017], [0.189, 11.855, 0.272], [0.017, 0.272, 11.18]], "sites_fractional": [["O", 0.092, 0.7745, 0.3255], ["Al", 0.4641, 0.1184, 0.1182], ["Ti", 0.3026, 0.7224, 0.5872], ["Al", 0.0591, 0.7479, 0.9451], ["Ti", 0.9955, 0.1961, 0.9509], ["O", 0.4915, 0.0397, 0.8675], ["O", 0.9753, 0.1102, 0.7987], ["O", 0.1393, 0.2199, 0.6545], ["O", 0.4519, 0.2552, 0.4704], ["Al", 0.4152, 0.3906, 0.3864], ["O", 0.9715, 0.7761, 0.5972], ["Al", 0.755, 0.4199, 0.2777], ["O", 0.7513, 0.0757, 0.4881], ["N", 0.7642, 0.4154, 0.4558], ["Ti", 0.5971, 0.861, 0.1633], ["Al", 0.6494, 0.5206, 0.0055], ["O", 0.9048, 0.7403, 0.9891], ["Al", 0.0923, 0.8735, 0.198], ["O", 0.7256, 0.1196, 0.7938], ["Al", 0.6241, 0.7405, 0.6567], ["O", 0.7467, 0.6922, 0.7749], ["O", 0.9505, 0.9392, 0.2056], ["O", 0.6951, 0.66, 0.0183], ["O", 0.5121, 0.738, 0.1773], ["O", 0.3968, 0.3881, 0.9607], ["O", 0.4976, 0.4131, 0.6364], ["Ti", 0.3398, 0.9507, 0.2919], ["O", 0.9714, 0.9946, 0.6111], ["Ti", 0.5508, 0.5927, 0.2623], ["N", 0.3081, 0.8086, 0.2637], ["O", 0.8091, 0.9, 0.8139], ["O", 0.2858, 0.6316, 0.4516], ["Al", 0.8301, 0.3671, 0.9963], ["O", 0.916, 0.4108, 0.2696], ["O", 0.3264, 0.6407, 0.7574], ["O", 0.5367, 0.7868, 0.7907], ["O", 0.1491, 0.789, 0.0751], ["O", 0.5265, 0.5147, 0.1217], ["Al", 0.1787, 0.5102, 0.4976], ["Ti", 0.4374, 0.6724, 0.8663], ["O", 0.0975, 0.6041, 0.9094], ["O", 0.5271, 0.4885, 0.402], ["Ti", 0.1996, 0.1518, 0.1957], ["Al", 0.3839, 0.3206, 0.5969], ["Al", 0.8969, 0.0749, 0.1438], ["O", 0.6489, 0.5934, 0.623], ["Al", 0.9754, 0.5279, 0.3415], ["Al", 0.9856, 0.6256, 0.6034], ["Ti", 0.477, 0.3892, 0.8145], ["O", 0.3987, 0.8121, 0.9628], ["O", 0.4555, 0.9891, 0.4287], ["O", 0.039, 0.148, 0.1254], ["O", 0.3187, 0.1704, 0.0934], ["Al", 0.6286, 0.4642, 0.5503], ["O", 0.1679, 0.4232, 0.8271], ["O", 0.3, 0.1182, 0.33], ["Al", 0.6823, 0.1838, 0.1856], ["Al", 0.8004, 0.9163, 0.2823], ["O", 0.3518, 0.3933, 0.246], ["O", 0.9405, 0.6356, 0.4459], ["O", 0.1982, 0.4617, 0.0885], ["O", 0.1284, 0.2896, 0.2532], ["Al", 0.5102, 0.8982, 0.895], ["Al", 0.096, 0.4549, 0.9696], ["O", 0.9253, 0.1846, 0.333], ["Al", 0.1942, 0.418, 0.239], ["Al", 0.9789, 0.7775, 0.4353], ["O", 0.1417, 0.531, 0.3275], ["O", 0.6346, 0.8778, 0.9953], ["O", 0.9503, 0.6205, 0.2073], ["O", 0.6879, 0.8669, 0.5805], ["Ti", 0.8832, 0.4023, 0.5678], ["O", 0.8569, 0.2791, 0.8728], ["Ti", 0.8127, 0.6668, 0.1456], ["O", 0.7509, 0.045, 0.2121], ["Al", 0.224, 0.6762, 0.3157], ["Al", 0.8229, 0.951, 0.5514], ["N", 0.8791, 0.24, 0.6004], ["Ti", 0.7659, 0.7786, 0.9041], ["Ti", 0.3252, 0.7484, 0.1059], ["O", 0.8701, 0.8836, 0.4183], ["O", 0.35, 0.2938, 0.746], ["Al", 0.8527, 0.0326, 0.8469], ["O", 0.8935, 0.0538, 0.9914], ["Al", 0.1951, 0.279, 0.7809], ["Al", 0.9704, 0.2852, 0.1968], ["O", 0.3192, 0.6132, 0.2031], ["Al", 0.5641, 0.8815, 0.4729], ["N", 0.1449, 0.5971, 0.6259], ["Al", 0.5981, 0.1379, 0.8871], ["O", 0.1467, 0.2076, 0.9094], ["O", 0.8287, 0.2259, 0.1176], ["O", 0.6365, 0.8791, 0.3301], ["O", 0.4566, 0.9695, 0.1627], ["Al", 0.4474, 0.1349, 0.384], ["O", 0.7617, 0.4804, 0.8986], ["O", 0.2941, 0.4036, 0.4941], ["Al", 0.0085, 0.1434, 0.649], ["O", 0.7306, 0.4226, 0.1081], ["O", 0.4892, 0.7705, 0.5534], ["O", 0.5982, 0.1561, 0.0441], ["O", 0.5267, 0.1637, 0.252], ["Ti", 0.8071, 0.2113, 0.434], ["O", 0.5379, 0.5401, 0.8705], ["O", 0.5847, 0.2837, 0.8404], ["O", 0.897, 0.5293, 0.6788], ["Al", 0.7792, 0.257, 0.7408], ["O", 0.027, 0.4425, 0.4907], ["O", 0.0789, 0.8316, 0.8183], ["Al", 0.0702, 0.8697, 0.6677], ["O", 0.7275, 0.3954, 0.6845], ["O", 0.1895, 0.9887, 0.2107], ["O", 0.7023, 0.2774, 0.3055], ["Al", 0.7533, 0.5383, 0.7488], ["O", 0.7672, 0.8102, 0.1802], ["Ti", 0.3672, 0.4796, 0.0813], ["Al", 0.1817, 0.5685, 0.7784], ["N", 0.2123, 0.8419, 0.5841], ["O", 0.3431, 0.6188, 0.9917], ["N", 0.707, 0.5816, 0.262], ["N", 0.9899, 0.3582, 0.0325]]}, "run_times": ["r²SCAN and HSE06 on the channel's crystal in our DFT code (8 atoms): 8 s on 16 vCPUs (Intel Xeon).", "melt, quench and vibrations of the glass with PET-MAD, 6 runs (121 atoms): 2,040 to 2,513 s each on 4 vCPUs (AMD EPYC).", "r²SCAN relaxation of the glass in our DFT code, 6 runs (121 atoms): 172 to 491 s each on 16 vCPUs (AMD EPYC, Intel Xeon).", "levels of the glass in our DFT code, once with HSE06 and twice with dielectric-dependent PBE0, 6 runs (121 atoms): 249 to 931 s each on 16 vCPUs (AMD EPYC, Intel Xeon).", "melt and quench of the insulator on the channel with PET-MAD, 10 runs (290 atoms): 516 to 2,586 s each on 16 vCPUs (AMD EPYC, Intel Xeon).", "r²SCAN relaxation of the stack in our DFT code, 10 runs (386 atoms): 250 to 949 s each on 16 vCPUs (Intel Xeon)."]}